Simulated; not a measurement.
{"formula": "ScIr3Ge7", "space_group": "R-3c", "property": "electric field gradients and quadrupole couplings", "method": {"name": "r²SCAN", "program": "dft", "known_error": "These runs use's own PAW data, which differ from the ground state's."}, "notes": ["The gradients are for atoms at rest. Vzz is the tensor's principal value of largest size. A coupling is the size of eQVzz/h, for the isotope's tabulated quadrupole moment Q (Stone, IAEA, INDC(NDS)-0833, 2021). A site's number counts its element's sites in the structure's order.", "Spin–orbit coupling is left out, which can move the gradients at and beside Ir. In our tests it moved some heavy elements' by next to nothing, and Bi's in Bi₂Se₃ by over half."], "caution": "Some of these results are doubtful; see the notes after them.", "values": {"sites": {"Sc": {"Vzz_1e21_V_per_m2": 1.44, "asymmetry": 0.0, "isotope": "45Sc", "quadrupole_coupling_size_MHz": 7.64, "highest_NQR_line_MHz": 1.64}, "Ir": {"Vzz_1e21_V_per_m2": 6.77, "asymmetry": 0.53, "Vzz_axis": "towards a neighbouring Ge", "isotope": "191Ir", "quadrupole_coupling_size_MHz": 134, "highest_NQR_line_MHz": 69.8}, "Ge1": {"Vzz_1e21_V_per_m2": 13.1, "asymmetry": 0.0, "isotope": "73Ge", "quadrupole_coupling_size_MHz": 62.2, "highest_NQR_line_MHz": 10.4}, "Ge2": {"Vzz_1e21_V_per_m2": 10.4, "asymmetry": 0.29, "isotope": "73Ge", "quadrupole_coupling_size_MHz": 49.5, "highest_NQR_line_MHz": 8.19}}}, "structure": {"cell": {"a": 7.806, "c": 20.607}, "sites": [["Sc", "6b", 0, 0, 0], ["Ir", "18e", 0.3214, 0, 0.25], ["Ge", "6a", 0, 0, 0.25], ["Ge", "36f", 0.0134, 0.2077, 0.1361]], "relaxed_in": "r²SCAN", "starting_structure": "a guess, made by putting other elements into another crystal's structure, and relaxing or resizing it with learned potentials"}, "ground_state": {"method": "r²SCAN", "program": "dft", "energy_above_hull_meV_per_atom": 50, "magnetic_order": "none"}, "notes_on_the_results": {"notes": ["By Löwdin's projections in the DFT code, Ir's d orbitals hold 8.07 electrons, and dxy + dx²−y² − (dxz + dyz)/2 − dz² is +0.10, with z along the axis of Vzz. These counts move charge from anions to cations, so they compare only between sites with like neighbours, and to about 0.03 electron. A positive imbalance makes Vzz more positive, but uneven p orbitals, which aren't counted, often outweigh it.", "The gradient at Ir is less sure than the known error says.", "At Sc, Ge1 and Ge2, a coarser mesh of k-points may change the gradient by up to a quarter, or by 0.04 × 10²¹ V/m² where it is small."]}, "run_times": {"this_property": ["r²SCAN single point with electric field gradients (22 atoms, 8×8×8 k-mesh): 2.7 min on 4 vCPUs (Intel Xeon).", "r²SCAN single point with electric field gradients on a coarser k-mesh as a check (22 atoms, 320 k-points): 3.3 min on 4 vCPUs (Intel Xeon).", "r²SCAN single point (22 atoms, 320 k-points): 36 s on 16 vCPUs (Intel Xeon).", "Together these used 33 vCPU-minutes."]}}